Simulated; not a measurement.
{"formula": "CdZnO2", "space_group": "P3m1", "property": "orbital make-up of the electronic states", "method": {"name": "r²SCAN, with Löwdin's projections of the states", "program": "our DFT code", "known_error": "In our tests on 61 crystals, our DFT code and VASP agreed within 0.05 eV on a centre and 1 point on a share nine times in ten, but another choice of orbitals often changes a share by 10 to 60% of itself, and typically moves a centre by 0.1 eV, or by 0.3 for an early metal's d and 0.7 for a metal's p."}, "notes": ["Our DFT code projects the states on free atoms' orbitals, made orthogonal by Löwdin's method, and our own script averages over energy, so counts and shares are approximate.", "A shell's centre is the mean energy of the middle 80% of its filled states, over all its element's atoms, and its marks are the means around their 10% and 90% points. Its count includes its share of the bonds, so a formally empty shell has one too.", "What a shell has below the lowest energy that is counted, as in the 2s bands of N, O and F, is left out, so its count can be short.", "In our tests against measurement (in arXiv:1505.05245 and arXiv:2007.11150), r²SCAN put the d states of Zn and Cd 1.6 to 3.2 eV too high.", "Energies are from the valence-band top, and states are counted down to −12 eV, or −17 for Cd 4d and Zn 3d. A shell may have gaps between its marks, so its centre is a mean and needn't be a level. Weight in a distant band can pull a mark far out, and the centre too.", "The shares of the highest filled and the lowest empty state are means over any states that are degenerate with them. Those within 0.3 eV can differ, since a flatter band nearby can outweigh that state.", "The remaining notes are on the crystal's structure and ground state.", "The gap of an oxide of Zn, Cd, In or tetravalent Sn in r²SCAN is often half the real one."], "caution": "Some of these results are doubtful; see the notes after them.", "values": {"filled_shells": {"Cd 4d": {"electrons_per_atom": 9.9, "centre_eV": -6.78, "lower_mark_eV": -7.3, "upper_mark_eV": -4.8}, "Zn 3d": {"electrons_per_atom": 9.9, "centre_eV": -5.06, "lower_mark_eV": -5.8, "upper_mark_eV": -3.0}, "O 2p": {"electrons_per_atom": 5.3, "centre_eV": -2.58, "lower_mark_eV": -6.2, "upper_mark_eV": -0.6}}, "shares_within_0.3_eV_of_the_valence_band_top_percent": {"O 2p": 84, "Cd 4d": 9, "Zn 3d": 5, "the rest": 2}, "shares_within_0.3_eV_of_the_conduction_band_bottom_percent": {"O 2p": 12, "Zn 3d": 1, "the rest": 87}, "shares_of_the_highest_filled_state_percent": {"O 2p": 84, "Cd 4d": 9, "Zn 3d": 5, "the rest": 1}, "shares_of_the_lowest_empty_state_percent": {"O 2p": 1, "the rest": 99}}, "structure": {"cell": {"a": 3.309, "c": 5.416}, "sites": [["Cd", "1a", 0, 0, 0], ["Zn", "1b", "1/3", "2/3", 0.4605], ["O", "1b", "1/3", "2/3", 0.8081], ["O", "1c", "2/3", "1/3", 0.3138]], "relaxed_in": "r²SCAN", "starting_structure": "a calculated one from the Alexandria database"}, "ground_state": {"method": "r²SCAN", "program": "our DFT code", "energy_above_hull_meV_per_atom": 110, "magnetic_order": "none"}, "notes_on_the_results": {"notes": ["At the conduction-band bottom the band is so light that few k-points lie near it, so the shares within 0.3 eV of it may be off by 10 points.", "The rest of the states lies in shells that aren't named, such as most elements' outer s, or in no orbital, as between the atoms. At the conduction-band bottom it is so large that the named shells are a poor description. Most metals' empty p shells aren't projected on, so their neighbours' counts and shares take in part of that weight.", "The remaining notes are on the crystal's structure and ground state.", "Another structure of this formula, one from Alexandria in space group Pna2_1, lies 69 meV per atom below the crystal."]}, "run_times": {"this_property": ["Our DFT code, r²SCAN single point with density of states (4 atoms, 600 k-points, 3,610-point k-mesh for the density of states): 23 s on 4 vCPUs (Intel Xeon)."]}}